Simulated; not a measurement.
{"formula": "Fe10O11", "space_group": "P-1", "property": "electronic permittivity and Born charges", "method": {"name": "HSE06 perturbation theory, with the ions held, on the structure from r²SCAN+U (U = 2.5 eV on Fe), in its magnetic order", "program": "dft", "known_error": "In our tests of HSE06 on 15 magnetic insulators, beside four in which it gave no value or didn't finish, the electronic permittivity was typically 6% from the measured one, and no crystal's mean error was much over 10%, except in two compounds of Eu, whose values were 20 and 51% too high."}, "notes": ["The indices and the reflectance, at normal incidence, hold well below the gap and above the vibrations, and the polarisability is by Clausius and Mossotti's relation. A single permittivity is a mean over directions, and the single index and the reflectance follow from the mean electronic permittivity. The principal indices are listed lowest first, and the birefringence is their spread.", "Tensors have x along a and y in the plane of a and b, and a Born tensor is that of the atom at its site's listed position, with a row for each direction of the field. An element's sites are numbered in the structure's order.", "The structure's stability wasn't tested in HSE06.", "The remaining notes are on the crystal's structure and ground state.", "In our tests on oxides, the gap in r²SCAN with a U missed measured ones by 0.5 eV on average, and was about as often too wide as too narrow.", "r²SCAN+U can choose the wrong magnetic order, or give one to a crystal that really has none."], "caution": "Some of these results are doubtful; see the notes after them.", "values": {"electronic_permittivity": 6.03, "refractive_index": 2.46, "principal_refractive_indices": [2.271, 2.436, 2.644], "birefringence": 0.373, "reflectance_below_the_gap": 0.177, "electronic_polarisability_Å3_per_formula_unit": 32.4, "electronic_permittivity_tensor": [[5.28, 0.04, 0.39], [0.04, 6.04, -0.37], [0.39, -0.37, 6.77]], "born_charges_e": [{"site": "Fe1", "mean": 4.19, "tensor": [[3.4, 0.12, 0.3], [0.06, 4.66, -0.13], [0.19, -0.4, 4.5]]}, {"site": "Fe2", "mean": 2.19, "tensor": [[2.71, 0.08, 0.39], [0.01, 1.48, 0.25], [0.39, 0.45, 2.37]]}, {"site": "Fe3", "mean": 2.43, "tensor": [[2.22, 0.04, -0.2], [-0.01, 2.29, -0.33], [-0.29, -0.38, 2.77]]}, {"site": "Fe4", "mean": 2.06, "tensor": [[2.01, -0.02, -0.22], [-0.08, 2.77, 0.24], [-0.32, 0.53, 1.41]]}, {"site": "Fe5", "mean": 2.17, "tensor": [[2.3, -0.09, -0.27], [-0.1, 2.39, 0.29], [-0.17, 0.22, 1.82]]}, {"site": "O1", "mean": -2.32, "tensor": [[-2.4, 0.27, 0.11], [0.15, -2.58, -0.15], [-0.09, -0.28, -1.99]]}, {"site": "O2", "mean": -2.3, "tensor": [[-1.9, 0.02, 0.61], [0.26, -3.11, -0.02], [0.4, -0.1, -1.88]]}, {"site": "O3", "mean": -2.49, "tensor": [[-2.19, -0.03, 0.08], [0.07, -2.35, 0.09], [0.24, 0.37, -2.91]]}, {"site": "O4", "mean": -2.47, "tensor": [[-2.34, 0, -0.12], [0.05, -2.33, 0.11], [-0.11, -0.54, -2.72]]}, {"site": "O5", "mean": -2.48, "tensor": [[-2.53, 0.18, -0.41], [0.08, -2.5, -0.32], [-0.44, 0, -2.4]]}, {"site": "O6", "mean": -2.15, "tensor": [[-2.48, -0.43, -0.21], [-0.41, -2.0, -0.11], [0.15, -0.01, -1.95]]}]}, "structure": {"cell": {"a": 5.339, "b": 6.699, "c": 6.773, "alpha": 107.16, "beta": 99.28, "gamma": 104.33}, "sites": [["Fe", "2i", 0.0603, 0.6857, 0.9179], ["Fe", "2i", 0.1551, 0.0552, 0.7387], ["Fe", "2i", 0.2255, 0.402, 0.5641], ["Fe", "2i", 0.324, 0.7678, 0.3607], ["Fe", "2i", 0.4115, 0.1606, 0.1838], ["O", "1a", 0, 0, 0], ["O", "2i", 0.0809, 0.3748, 0.8282], ["O", "2i", 0.1752, 0.7235, 0.6535], ["O", "2i", 0.2567, 0.072, 0.4485], ["O", "2i", 0.3288, 0.447, 0.2904], ["O", "2i", 0.4409, 0.8397, 0.0965]], "relaxed_in": "r²SCAN+U (U = 2.5 eV on Fe)", "starting_structure": "a calculated one from the Materials Project"}, "ground_state": {"method": "r²SCAN+U", "program": "dft", "energy_above_hull_meV_per_atom": 51, "magnetic_order": "antiferromagnetic"}, "notes_on_the_results": {"notes": ["Where the gap without exact exchange is narrow or closed, as it is here, HSE06's electronic permittivity can be far off.", "The remaining notes are on the crystal's structure and ground state.", "Another structure of this formula, one from the Materials Project in space group P-1 too but with its atoms arranged differently, lies 9 meV per atom below the crystal.", "The lowest calculated mixture of competing phases rests on the fitted energy of Fe, with which that metal's compounds are usually off by 0.1 eV for each of its atoms, and seldom by over 0.3. Alloys and other metal-rich compounds of Fe are left out in r²SCAN+U, and one of them might lower the mixture."]}, "run_times": {"this_property": ["HSE06 single point (42 atoms, 24 k-points, spin-polarised): 93 min on 16 vCPUs (Intel Xeon).", "HSE06 DFPT permittivity and Born charges with their ground state (42 atoms, 24 k-points, further k-points of its own for the field's response, spin-polarised): 49 min on 32 vCPUs (Intel Xeon).", "Together these used 51 vCPU-hours."]}}